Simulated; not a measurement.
{"formula": "Ba3Co(CN)3", "space_group": "P6_3/m", "property": "lattice thermal conductivity", "of": {"temperature_K": 300}, "method": {"name": "the phonons' Boltzmann equation with three-phonon, four-phonon and isotope scattering, and wave-like tunnelling between branches, on forces from r²SCAN", "program": "The DFT code, and phono3py 4.13, with our own scripts for the force constants, the four-phonon rates and the isotopes' scattering", "known_error": "In our test of r²SCAN near 300 K on 44 crystals that are bonded in three dimensions, it lay typically 13% above single crystals' measured values and 50% above polycrystals', and one in ten was off by a factor of 2. Our first tests had four-phonon rates from the quartic constants alone. With this record's method, on r²SCAN's or r²SCAN+rVV10's forces from the DFT code, 68 crystals' conductivities near 300 K lay a median of 12% above their measured values, and missed them by a factor of 1.3 on average. Most of those have no molecular ion."}, "notes": ["The crystal is taken as perfectly ordered, and any mixing of its elements on one kind of site, as in a solid solution, would usually lower the conductivity, and greatly if their masses differ widely.", "The conductivity is a mean over directions, for the perfect lattice as it is at 0 K, whether or not that survives to this temperature.", "The force constants were fitted to the forces in 70 randomly displaced supercells, with Born charges found by perturbation theory with r²SCAN.", "The strongest bonds set the cubic forces' share, which says little of a loosely held atom.", "The carriers' medians are weighted by the heat that each mode carries, and that of the free path needn't be the product of the other two. These medians follow whichever modes still carry the heat, so more scattering can raise them.", "The carriers' speed along a direction is only its part that way, and the figures that name no direction are of the mean.", "Branches are counted from the lowest at each wavevector.", "The phonons' mesh has 441 wavevectors, and a listed mode's share of the heat is that of all its equivalent wavevectors together. The modes nearest Γ also stand for the longer waves that the mesh misses, so their shares, and those of the lowest frequencies, depend on the mesh.", "Tunnelling between branches is in the conductivity, and is left out of the shares of the heat and of the medians.", "Wavevectors q are in the reciprocal axes of the conventional cell."], "structure": {"cell": {"a": 9.069, "c": 5.775}, "sites": [["Ba", "6h", 0.3775, 0.0691, 0.25], ["Co", "2c", "1/3", "2/3", 0.25], ["C", "6h", 0.156, 0.6941, 0.25], ["N", "6h", 0.0317, 0.7155, 0.25]], "relaxed_in": "r²SCAN", "starting_structure": "a calculated one from the Materials Project"}, "values": {"conductivity_W_per_m_K": 3.0, "conductivity_by_axis_W_per_m_K": {"a": 2.2, "b": 2.2, "c": 4.7}, "isotopically_pure_conductivity_W_per_m_K": 3.1, "conductivity_in_100_nm_grains_W_per_m_K": 2.0, "conductivity_by_axis_within_one_100_nm_grain_W_per_m_K": {"a": 1.3, "b": 1.3, "c": 3.3}, "frequency_below_which_heat_is_carried_in_100_nm_grains_cm-1": {"50%": 53, "90%": 118}, "percent_of_heat_by_the_lowest_three_branches_in_100_nm_grains": 50, "lattice_thermal_diffusivity_mm2_per_s": 2.0, "isochoric_heat_capacity_MJ_per_m3_K": 1.51, "heat_carriers": {"median_free_path_nm": 36, "median_speed_km_per_s": 1.9, "median_lifetime_ps": 15, "percent_of_heat_capacity_that_carries_half_the_heat": 0.94}, "heat_carriers_along_the_best_direction": {"median_speed_km_per_s": 1.7, "median_lifetime_ps": 13, "percent_of_heat_capacity_that_carries_half_the_heat": 0.95}, "heat_carriers_along_the_worst_direction": {"median_speed_km_per_s": 1.4, "median_lifetime_ps": 22, "percent_of_heat_capacity_that_carries_half_the_heat": 0.26}, "frequency_below_which_heat_is_carried_cm-1": {"50%": 37, "90%": 98}, "percent_of_heat_by_frequency_cm-1": {"0 to 20": 21, "20 to 40": 31, "40 to 60": 18, "60 to 80": 9, "80 to 100": 12, "100 to 120": 3, "120 to 140": 1, "140 to 160": 0, "160 to 180": 0, "over 180": 5}, "percent_of_heat_by_branch": {"1": 31, "2": 19, "3": 16, "4": 3, "5": 3, "6": 4, "7 to 60": 25}, "modes_that_carry_the_most_heat": [{"branch": 1, "at": "q = (1/7, 0, 0)", "equivalent_wavevectors": 6, "frequency_cm-1": 11, "speed_km_per_s": 1.9, "lifetime_ps": 330, "percent_of_heat": 9.3}, {"branch": 3, "at": "q = (1/7, 0, 1/9)", "equivalent_wavevectors": 12, "frequency_cm-1": 37, "speed_km_per_s": 4.2, "lifetime_ps": 27, "percent_of_heat": 6.9}, {"branch": 3, "at": "q = (1/7, 0, 0)", "equivalent_wavevectors": 6, "frequency_cm-1": 28, "speed_km_per_s": 4.3, "lifetime_ps": 19, "percent_of_heat": 2.7}, {"branch": 1, "at": "q = (0, 0, 1/9)", "equivalent_wavevectors": 2, "frequency_cm-1": 12, "speed_km_per_s": 1.9, "lifetime_ps": 210, "percent_of_heat": 2.5}, {"branch": 2, "at": "q = (0, 0, 1/9)", "equivalent_wavevectors": 2, "frequency_cm-1": 12, "speed_km_per_s": 1.9, "lifetime_ps": 210, "percent_of_heat": 2.5}, {"branch": 1, "at": "q = (1/7, 1/7, 0)", "equivalent_wavevectors": 6, "frequency_cm-1": 20, "speed_km_per_s": 1.9, "lifetime_ps": 110, "percent_of_heat": 2.5}, {"branch": 3, "at": "q = (0, 0, 1/9)", "equivalent_wavevectors": 2, "frequency_cm-1": 33, "speed_km_per_s": 5.0, "lifetime_ps": 27, "percent_of_heat": 2.1}, {"branch": 2, "at": "q = (1/7, 0, 1/9)", "equivalent_wavevectors": 12, "frequency_cm-1": 27, "speed_km_per_s": 3.0, "lifetime_ps": 16, "percent_of_heat": 2.1}], "heat_capacity_weighted_anharmonic_linewidth_percent_of_frequency": 1.5, "cubic_forces_at_classical_thermal_displacements_percent_of_harmonic": 18, "four_phonon_percent_of_heat_carrying_phonons_scattering": 10, "tunnelling_percent_of_conductivity": 4}, "ground_state": {"method": "r²SCAN", "program": "dft", "energy_above_hull_meV_per_atom": 0, "magnetic_order": "none"}, "notes_on_the_results": {"notes": ["The isotopes' scattering is by Tamura's formula, with each atom's density of modes from our own sum over 16,666 wavevectors, in place of phono3py's widths.", "The four-phonon rates are our own sum of the golden rule. Beside the quartic constants, their amplitude has the cubic ones in second order, which cancel much of the quartic term where stiff bonds swing.", "Resonances, which the three-phonon rates already count, are subtracted from the four-phonon ones, and a rate that then falls below zero is set to zero.", "The conductivity would be 11% higher without four-phonon scattering, and 1% higher in the relaxation-time approximation.", "Our own correction for the longest sound waves, which phono3py's mesh samples poorly, gives 13% of the conductivity.", "The grains' walls are taken to scatter every phonon. The conductivity in grains includes 0.13 W/(m K) of tunnelling, which was calculated again with the walls' scattering added to the modes' widths. The values by axis within one grain include tunnelling.", "Tunnelling isn't calculated again for the mean values without four-phonon scattering and with one isotope of each element, but is held at 0.13 W/(m K).", "By the fitted force constants, the lowest optical mode at Γ is 61 cm⁻¹, moving the atoms mostly perpendicular to c, with 95% of its kinetic energy on Ba; and the lowest mode of the waves that double the cell, at M, is 35 cm⁻¹, moving the atoms mostly perpendicular to c, with 85% of its kinetic energy on Ba. Under 40 cm⁻¹ the fit can be off by tens of cm⁻¹, and can hide a weak instability. A mode can be low because its atoms are heavy, so these shares needn't show which atom is held most loosely.", "A separate calculation of its harmonic spectrum, by frozen waves, found no imaginary mode at its own wavevectors.", "The remaining notes are on the crystal's structure and ground state.", "At its size, the gap in r²SCAN is typically 20 to 40% too narrow, by our tests, and can be under half the real one."]}, "run_times": {"this_property": ["Drawing of randomly displaced supercells: 2 s on 4 vCPUs (AMD EPYC).", "r²SCAN single point, 40 runs: from 19 s (80 atoms, 4 k-points) to 11 min (100 atoms, 9 k-points) on 4 vCPUs, summing to 61 min.", "r²SCAN single point, 32 runs: from 9 s (80 atoms, 3 k-points) to 76 s (100 atoms, 4 k-points) on 16 vCPUs, summing to 14 min.", "r²SCAN single point, 2 runs: 3 s (80 atoms, 2×2×2 k-mesh) and 3 s (100 atoms, 6 k-points) on one H100 GPU.", "r²SCAN DFPT permittivity and Born charges with their ground state (20 atoms, 96 k-points, further k-points of its own for the field's response): 2.2 min on 4 vCPUs (Intel Xeon 6975P-C).", "phono3py and our own script, phonon Boltzmann transport with three-phonon scattering and randomly sampled four-phonon processes, after a fit of force constants to given forces (20 atoms, 441 three-phonon q-points): 26 min on 16 vCPUs (Intel Xeon).", "Together these used 15 vCPU-hours and 6 s of an H100."]}}